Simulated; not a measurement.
{"subject": "Segregation of C as an interstitial to the coincidence interface of Al3Sc(111) with Ti(0001)", "series": ["Guests as interstitials at the coincidence interface of Al3Sc(111) with Ti(0001), in which the guest changes", "C as an interstitial at the interfaces of Al3Sc (L12), in which the other material or the faces that meet changes"], "method": "Plane-wave PAW r²SCAN, at a cutoff of 390 eV, with no spin–orbit coupling, zero-point energy or entropy. The periodic cell has 120 sites and one guest for every 0.87 nm² of the interface, 10.0 Å from its images. Its size is fixed, and its second interface, whose atoms are held, is 14.2 Å away across the Al3Sc. The learned potential PET-MAD proposed forms at the interface from 57 starts. r²SCAN relaxed 6 of those forms, mostly the likeliest to be lowest. The perfect crystal, in a cell of 108 sites, was searched likewise. Throughout, the perfect crystal included, the guest is an added atom. It may prefer another sort of site, which isn't compared here. A guest beside a vacancy wasn't tried, and a large one may lie lower there. Nor was it tried on the sites of the Ti or inside that, where it may lie lower. Relaxations ran to 0.015 eV/Å, looser than the program's default, on 4 k-points with a Gaussian smearing of 0.25 eV. Each energy is a single point on 27 k-points, at a smearing of 0.15 eV, with a search for lower electronic states, extrapolated to no smearing. In those the program solves a few k-points and interpolates to the rest, which isn't its default, and the search's trials take a coarser mesh. The other cells' meshes are about as dense. The other methods are such single points on r²SCAN's lowest structures, scaled to their own volume of Al3Sc: PBEsol (390 eV, lengths × 0.9961) and RPBE (390 eV, lengths × 1.0128). Neighbours are an element's atoms up to 1.25 times as far as its nearest. A Bader charge is left out where the program warned that the basins are ill-defined. A segregation energy is a form's energy less that of the guest's lowest form in the perfect crystal, so a negative one means that the interface binds it. Whether the guest would dissolve or precipitate isn't tested.", "known_errors": "In our tests on 6 cases at interfaces, twice the area moved the lowest segregation energy by 0.04 eV on average (8% of the mean size, and at most 0.11 eV), and the change in the work of separation by 0.07 eV on average (8% of the mean size, and at most 0.18 eV). Harder searches on other potentials found a form over 0.05 eV lower, in the bulk or at the interface, in none of 20 random cases, and on the faces in 4 of 20. None of those tests had a compound wire or SiO2. An added guest in a conducting compound has many forms. ", "lab_check": "Too few measurements could be compared to pass or fail our segregation energies at interfaces. Against the only one, a loosely measured enthalpy at Al's interface with Al₂O₃, r²SCAN bound the guest too weakly, by 57% of the measured size.", "clean_interface": {"method": "r²SCAN", "surface_cells_of_wire_and_partner": [1, 4], "angle_between_their_shortest_lattice_vectors_deg": 0.0, "wire_strain_percent": 0, "partner_principal_strains_percent": [-1.6, -1.6], "wire_thickness_A": 14.2, "partner_thickness_A": 9.5, "wire_atoms_in_a_full_layer": 12, "wire_atoms_added_at_the_interface": 0, "wires_outer_layers": [{"atoms": 12, "spacing_from_the_partners_first_layer_A": 2.37}], "pairs_across_the_interface": {"Al-Ti": {"shortest_A": 2.79, "within_3.37_A": {"pairs_per_nm2": 31.1, "mean_A": 2.86}}, "Sc-Ti": {"shortest_A": 3.02, "within_3.96_A": {"pairs_per_nm2": 10.4, "mean_A": 3.02}}}, "work_of_separation_J_m2": 3.39, "work_of_parting_one_layer_within_the_wire_J_m2": 2.6, "found_by": "learned potentials' searches over translations and the number of the wire's formula units, with the lowest forms relaxed in r²SCAN. The orientation and termination were chosen, and the interface was kept sharp."}, "in_the_perfect_crystal": [{"form": "interstitial", "r²SCAN": {"nearest_site_of_the_clean_cell_A": 2.04, "guest_to_neighbours_A": {"Al": [2.03, 2.03, 2.03, 2.03], "Sc": [2.17, 2.17]}, "guest_Voronoi_volume_A3": 8.9, "largest_move_of_the_host_A": 0.13, "guest_Bader_charge_e": -3.26}}], "at_the_interface": [{"form": "interstitial, on the plane", "such_places_per_nm2": 10.37, "r²SCAN": {"nearest_site_of_the_clean_cell_A": 1.94, "guest_to_neighbours_A": {"Al": [2.03, 2.03], "Ti": [2.09, 2.09, 2.09], "Sc": [2.2]}, "guest_Voronoi_volume_A3": 9.1, "largest_move_of_the_host_A": 0.15, "segregation_energy_eV": -1.43}}, {"form": "interstitial, on the plane", "such_places_per_nm2": 3.46, "r²SCAN": {"nearest_site_of_the_clean_cell_A": 1.93, "guest_to_neighbours_A": {"Al": [2.01, 2.01, 2.01], "Ti": [2.13, 2.13, 2.13]}, "guest_Voronoi_volume_A3": 8.8, "largest_move_of_the_host_A": 0.11, "segregation_energy_eV": -0.62}}, {"form": "interstitial, 2.5 Å from the plane", "such_places_per_nm2": 10.37, "r²SCAN": {"nearest_site_of_the_clean_cell_A": 1.99, "guest_to_neighbours_A": {"Al": [2.01, 2.01, 2.07, 2.07], "Sc": [2.13, 2.15]}, "guest_Voronoi_volume_A3": 8.9, "largest_move_of_the_host_A": 0.12, "segregation_energy_eV": 0.03}}, {"form": "interstitial, 1.3 Å from the plane", "such_places_per_nm2": 3.46, "r²SCAN": {"nearest_site_of_the_clean_cell_A": 1.72, "guest_to_neighbours_A": {"Al": [1.97, 1.97, 1.97], "Ti": [2.02], "Sc": [2.17]}, "guest_Voronoi_volume_A3": 10.3, "largest_move_of_the_host_A": 0.31, "segregation_energy_eV": 0.12}}], "lowest_form": {"segregation_energy_eV": {"r²SCAN": -1.43, "PBEsol": -1.4, "RPBE": -1.29}, "agreement": "The methods agree on the sign. In r²SCAN, PBEsol and RPBE the interface binds the guest. They span 0.14 eV, or 10% of the largest."}, "cohesion": {"method": "The cell is parted between its two materials by 13 Å of vacuum, with a dipole correction, and relaxed. The change in the work of separation is the guest's energy on the faces less that in its lowest form at the interface (Rice and Wang's measure), so a positive one strengthens it and a negative one embrittles it. This is ideal brittle parting, with no plasticity, and it matters only as far as the guest gathers there. r²SCAN relaxed 7 of the potential's forms on the faces. The two materials stay joined at the cell's second interface.", "lab_check": "This sort missed its lab check, of the sign of a guest's effect on adhesion. With the guest in the lowest form that counted on either face, r²SCAN (in some cases r²SCAN+rVV10) had the right sign in 12 of 13 cases where it lowers a measured adhesion, and in 6 of 11 where it raises one (3 of 11 before we found values on oxides' faces unsound, and stopped counting them). With the guest kept on the wire's face those were 9 of 13 and 9 of 11. Most of the measurements are loose, and a bare face can be far more reactive than a real one.", "doubts": ["Some of these results are doubtful; see the notes after them."], "with_the_guest_on_the_face_of_the_wire": {"form": "added, 1.2 Å beneath the outermost plane of the face of Al3Sc", "r²SCAN": {"guest_to_neighbours_A": {"Al": [2.05, 2.05, 2.07, 2.07], "Sc": [2.13, 2.2]}, "guest_Voronoi_volume_A3": 9.2, "largest_move_of_the_host_A": 0.19, "guest_Bader_charge_e": -3.22, "change_in_work_function_eV": -0.08, "segregation_energy_eV": -0.63}, "change_in_work_of_separation_eV_per_guest": {"r²SCAN": 0.8, "PBEsol": 0.79, "RPBE": 0.75}, "at_this_coverage": {"r²SCAN": {"J_m2": 0.15, "percent_of_the_clean_work": 4.4}}, "agreement": "The methods agree on the sign. In r²SCAN, PBEsol and RPBE it raises the work of this parting, which may not be the easiest. They span 0.05 eV, or 6% of the largest."}, "with_the_guest_on_the_face_of_the_other_material": {"form": "added, 0.3 Å beyond the outermost plane of the face of Ti", "r²SCAN": {"guest_to_neighbours_A": {"Ti": [1.97, 1.97, 2.07, 2.23, 2.29]}, "largest_move_of_the_host_A": 0.57, "change_in_work_function_eV": 0.02, "segregation_energy_eV": -1.3}, "change_in_work_of_separation_eV_per_guest": {"r²SCAN": 0.13, "PBEsol": -0.09, "RPBE": -0.02}, "at_this_coverage": {"r²SCAN": {"J_m2": 0.02, "percent_of_the_clean_work": 0.7}}, "agreement": "The methods disagree on the sign. In PBEsol it lowers the work of this parting, which may not be the easiest. In r²SCAN it raises the work of this parting, which may not be the easiest. In RPBE the value is within 0.05 eV of zero. They span 0.22 eV, or 169% of the largest."}, "notes_on_the_results": {"doubts": ["A form on the faces that relaxed about 1.2 eV lower isn't counted, since in it the guest has sunk into the other material, or displaced one of its atoms.", "In r²SCAN, PBEsol and RPBE, on the faces, the cell without the guest is magnetic, and the guest can change its moments.", "The clean Al3Sc parts more easily within itself, so this isn't where the joint would break, and its own atoms may also gain by staying on the other face."]}}, "structure": {"about": "The lowest form at the interface, relaxed in r²SCAN, in Å, from the guest outwards. The interface is normal to z.", "cell": [[8.669, 5.005, 0.0], [-8.669, 5.005, 0.0], [-2.89, 1.668, 23.633]], "atoms": "C 0.00 0.00 0.00; Al -1.46 -0.80 -1.16; Al 1.46 -0.80 -1.16; Ti 0.00 -1.74 1.15; Ti -1.47 0.83 1.23; Ti 1.47 0.83 1.23; Sc 0.00 1.74 -1.35; Al -2.91 1.66 -1.18; Al 2.91 1.66 -1.18; Al 0.00 -3.36 -1.16; Ti 0.00 0.01 3.57; Ti -2.95 -1.70 1.26; Ti 2.95 -1.70 1.26; Ti 0.00 3.43 1.23; Al 1.46 0.85 -3.59; Al -1.46 0.85 -3.59; Sc 0.00 -1.64 -3.62; Al -4.27 -0.76 -1.16; Al 4.27 -0.76 -1.16; Ti 1.47 2.54 3.44; Ti -1.47 2.54 3.44; Ti 1.45 -2.49 3.49; Ti -1.46 -2.49 3.49; Ti -2.88 3.35 1.00; Ti -4.29 0.84 1.21; Ti 4.29 0.84 1.21; Sc -2.89 -3.30 -1.29; Sc 2.89 -3.30 -1.29; Ti -2.88 -0.01 3.56; Ti 2.88 -0.01 3.56; Al 2.89 -1.63 -3.60; Al -2.89 -1.63 -3.60; Al 0.00 3.41 -3.60; Al 1.43 -4.15 -3.58; Al -1.43 -4.15 -3.58; Al -4.32 0.86 -3.58; Al 4.32 0.86 -3.58; Al 0.00 0.03 -5.97; Ti 4.28 2.51 3.46; Ti -4.29 2.51 3.46; Ti 0.00 -1.66 5.83; Ti -5.78 -1.65 1.00; Ti -1.48 0.84 5.93; Ti 1.48 0.84 5.93; Sc 2.88 0.03 -5.94; Sc -2.89 0.03 -5.94; Al 1.44 -2.47 -5.98; Al -1.44 -2.47 -5.98; Al 1.45 2.54 -5.97; Al -1.45 2.54 -5.96; Ti -5.77 -0.02 3.43; Ti 5.77 -0.02 3.43; Ti 2.88 -1.62 5.93; Ti -2.89 -1.62 5.93; Ti 0.00 3.37 5.92; Sc 5.77 -1.64 -3.59; Sc -5.77 -1.64 -3.59; Ti -2.89 3.36 5.81; Ti -7.22 0.83 1.22; Ti 4.31 0.83 5.92; Ti 7.23 0.83 1.22; Ti -4.32 0.83 5.93; Ti -1.43 -4.18 5.93; Al -7.27 -0.76 -1.18; Al 7.28 -0.76 -1.18; Sc 0.00 -4.97 -5.95; Al 4.34 -2.47 -5.96; Al -4.34 -2.47 -5.96; Ti 0.00 0.01 8.14; Al 5.78 0.03 -5.96; Al -5.78 0.03 -5.96; Ti -5.79 -1.65 5.81; Al 1.44 -0.81 -8.32; Al -1.44 -0.81 -8.32; Sc 0.00 1.70 -8.34; Ti 1.43 -2.48 8.14; Ti -1.44 -2.48 8.14; Ti 1.45 2.53 8.14; Ti -1.46 2.53 8.14; Ti 2.89 0.02 8.35; Ti -2.89 0.02 8.35; Al 0.00 -3.31 -8.32; Al 2.89 1.70 -8.32; Al -2.89 1.70 -8.32; Ti -8.67 0.03 3.56; Ti -7.25 0.83 5.93; Al 4.34 -0.81 -8.31; Al -4.34 -0.81 -8.31; Sc 2.89 -3.31 -8.34; Sc -2.89 -3.31 -8.34; Ti -4.35 -2.48 8.14; Ti -4.33 2.53 8.14; Ti 5.78 0.01 8.14; Ti -5.78 0.01 8.14; Al 1.40 -0.84 10.53; Al -1.40 -0.84 10.53; Sc 0.00 1.69 10.65; Sc 0.00 -1.65 -10.68; Al 1.42 0.87 -10.70; Al -1.43 0.87 -10.70; Al 0.00 -3.26 10.53; Al 7.22 -0.81 -8.32; Al -7.22 -0.81 -8.32; Al 2.89 1.74 10.53; Al -2.89 1.74 10.53; Al 2.89 -1.67 -10.71; Al 0.00 3.34 -10.70; Al -2.89 -1.67 -10.70; Al -1.49 4.16 10.53; Al 4.38 -0.84 10.53; Al -4.38 -0.84 10.53; Sc -2.89 -3.32 10.65; Al 1.46 -4.14 -10.71; Al -1.47 -4.14 -10.71; Al 4.35 0.87 -10.70; Al -4.35 0.87 -10.71; Ti -8.67 0.02 8.35; Sc -5.78 1.69 10.65; Sc 5.78 -1.65 -10.68; Sc -5.78 -1.65 -10.68; Al -7.18 -0.84 10.53"}, "run_times": ["relaxations with the learned potential PET-MAD, which propose the guest's sites, 4 runs (108 to 120 atoms): 151 to 180 s each on 16 vCPUs (AMD EPYC, Intel Xeon).", "r²SCAN relaxation, 20 runs (108 to 121 atoms): 45 to 1,466 s each on 8 vCPUs (AMD EPYC, Intel Xeon).", "r²SCAN single point, with a search for lower electronic states, in the DFT code, 2 runs (108 to 109 atoms): 245 to 312 s each on 8 vCPUs (AMD EPYC).", "PBEsol stresses of the perfect crystal, for its lattice, in the DFT code (4 atoms): 5 s on 16 vCPUs (AMD EPYC).", "PBEsol single point, with a search for lower electronic states, in the DFT code, 2 runs (108 to 109 atoms): 105 to 123 s each on 8 vCPUs (AMD EPYC).", "RPBE stresses of the perfect crystal, for its lattice, in the DFT code (4 atoms): 5 s on 16 vCPUs (AMD EPYC).", "RPBE single point, with a search for lower electronic states, in the DFT code, 2 runs (108 to 109 atoms): 108 to 111 s each on 8 vCPUs (AMD EPYC).", "r²SCAN single point, with a search for lower electronic states, in the DFT code, 7 runs (120 to 121 atoms): 553 to 2,707 s each on 16 vCPUs (AMD EPYC, Intel Xeon).", "PBEsol single point, with a search for lower electronic states, in the DFT code, 2 runs (120 to 121 atoms): 17 s each on one H200.", "RPBE single point, with a search for lower electronic states, in the DFT code, 2 runs (120 to 121 atoms): 18 s each on one H200.", "r²SCAN single point, with a search for lower electronic states, in the DFT code (120 atoms): 123 s on one H200.", "PBEsol single point, with a search for lower electronic states, in the DFT code, 2 runs (120 to 121 atoms): 720 to 1,158 s each on 16 vCPUs (AMD EPYC).", "RPBE single point, with a search for lower electronic states, in the DFT code, 2 runs (120 to 121 atoms): 1,211 to 1,441 s each on 16 vCPUs (Intel Xeon).", "PBEsol single point, with a search for lower electronic states, in the DFT code (121 atoms): 45 s on one H100.", "RPBE single point, with a search for lower electronic states, in the DFT code (121 atoms): 53 s on one H100."]}